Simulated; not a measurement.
{"material": "amorphous Zr₀.₈Ti₀.₂O₂ on GaN", "family": "amorphous insulators on GaN and silicon carbide", "design": {"channel": "GaN", "host": "Zr", "guest": "Ti", "share": 0.2, "nitrogen": 0}, "what": "one cell of amorphous Zr₀.₈Ti₀.₂O₂", "formula": "Ti7Zr28O70", "method": "Quenched from the melt with the learned potential PET-MAD, which also gave the vibrations, and relaxed with its cell in r²SCAN (our DFT code). The gap with vibrations is from one snapshot, so its difference from the gap at rest is noisy. A gap is at Γ. It passes over one filled level for every 20 anions, and up to as many empty ones that are spread over fewer than ten atoms. The optical permittivity is from r²SCAN in VASP.", "check_against_measurements": {"summary": "Barriers for holes were compared with 18 photoemission values from three groups, mostly of simple oxides on GaN. A change of insulator within one group's values was 0.63 eV off, against 1.03 eV for predicting no change, but among the metal oxides alone it was hardly better than predicting no change. Barriers for electrons failed the same check (1.6 eV off, no better than no change), and oxynitrides, the interface's own dipole and the other properties are unchecked.", "properties": {"barrier for holes": {"bar": "missed, with an error in a change of 0.63 eV, where 0.5 was allowed and predicting no change gives 1.03", "least_change_taken_as_resolved": "0.65 eV"}}, "failed": {"barrier for electrons": "an error in a change of 1.63 eV, against a bar of 0.50 and 1.60 for predicting no change"}}, "known_limit": "Against 12 measured cases on GaN and SiC, ten of this method's conduction edges were within about 0.8 eV, as often high as low. MgO's was about 3 eV too low, and that of an oxide of Al and Ti 1.5 eV too high. So a change in the barrier for electrons between insulators was no better than predicting none.", "caveats": ["By our own rule, a cell is partly crystallised if its cations' strongest Bragg peak is over half a perfect crystal's. Glassy ones have 0.15 to 0.4 of it, and some lie between.", "The hybrid's gaps of these glasses can miss those of real films by about 2 eV either way. Silica's is 9.9 eV against a measured 8.9 (Afanas'ev and Stesmans, 2000), and MgO's barriers on GaN are 2.3 eV for holes and 0.1 for electrons, against a measured 1.2 and 2.8 (Supardan and colleagues, 2019)."], "quench_ps": 13.8, "partly_crystallised": false, "density_g_cm3": 4.875, "optical_permittivity_zz": 4.536, "gap_ev": {"r2scan": 3.801, "hse06": 5.025, "dielectric_dependent_pbe0": 5.506, "dielectric_dependent_pbe0_with_vibrations": 5.028}, "cations": {"Ti": {"anions_around": 5.571, "median_bond_angstrom": 1.941}, "Zr": {"anions_around": 6.429, "median_bond_angstrom": 2.134}}, "largest_force_left_ev_angstrom": 0.054, "structure_from_learned_potential": {"lattice_angstrom": [[11.165, 0.0, 0.0], [0.0, 11.165, 0.0], [0.0, 0.0, 11.165]], "sites_fractional": [["O", 0.3468, 0.2315, 0.0479], ["Ti", 0.1457, 0.9116, 0.9873], ["Zr", 0.7544, 0.0223, 0.0669], ["O", 0.0107, 0.0107, 0.6088], ["Zr", 0.3077, 0.669, 0.193], ["Zr", 0.1487, 0.4393, 0.2237], ["O", 0.9825, 0.5191, 0.7712], ["O", 0.5997, 0.7961, 0.2432], ["O", 0.9153, 0.2141, 0.4495], ["O", 0.5369, 0.9707, 0.6474], ["O", 0.0114, 0.841, 0.9358], ["O", 0.2622, 0.8857, 0.8693], ["O", 0.2736, 0.9867, 0.5974], ["Zr", 0.8731, 0.4931, 0.057], ["O", 0.7512, 0.8323, 0.072], ["Zr", 0.0071, 0.138, 0.7383], ["Ti", 0.808, 0.7848, 0.9166], ["Zr", 0.0431, 0.684, 0.8352], ["Ti", 0.5523, 0.6727, 0.348], ["Zr", 0.4438, 0.6629, 0.6012], ["O", 0.0853, 0.0604, 0.8785], ["O", 0.7722, 0.0769, 0.2535], ["O", 0.3877, 0.7632, 0.3165], ["O", 0.4313, 0.7746, 0.072], ["O", 0.8319, 0.4189, 0.5314], ["Zr", 0.1253, 0.649, 0.4971], ["Zr", 0.9331, 0.8394, 0.5991], ["O", 0.4531, 0.5519, 0.4485], ["O", 0.6654, 0.7031, 0.8985], ["Zr", 0.445, 0.9225, 0.2367], ["O", 0.4234, 0.1304, 0.2717], ["O", 0.897, 0.6487, 0.9664], ["O", 0.8264, 0.9025, 0.447], ["O", 0.045, 0.4868, 0.0908], ["O", 0.1753, 0.6128, 0.3095], ["Zr", 0.2564, 0.1265, 0.2162], ["O", 0.7046, 0.5564, 0.0972], ["Zr", 0.4666, 0.1002, 0.9932], ["Zr", 0.1643, 0.9781, 0.452], ["O", 0.4993, 0.5855, 0.2053], ["O", 0.3568, 0.9992, 0.0888], ["O", 0.5483, 0.9853, 0.3763], ["O", 0.8132, 0.3567, 0.9601], ["Zr", 0.4146, 0.398, 0.0138], ["Zr", 0.6011, 0.1498, 0.3134], ["O", 0.295, 0.4959, 0.1199], ["O", 0.9295, 0.654, 0.5323], ["O", 0.5588, 0.3504, 0.1032], ["O", 0.4556, 0.5111, 0.7031], ["Zr", 0.1451, 0.4169, 0.7688], ["O", 0.6775, 0.5745, 0.3573], ["O", 0.8699, 0.7361, 0.7532], ["O", 0.5099, 0.3312, 0.3267], ["O", 0.188, 0.1599, 0.3977], ["O", 0.2688, 0.9586, 0.3053], ["Zr", 0.3758, 0.9611, 0.7355], ["O", 0.6946, 0.1115, 0.4866], ["Zr", 0.6453, 0.4404, 0.2381], ["Zr", 0.5956, 0.5407, 0.8093], ["O", 0.5598, 0.7625, 0.4972], ["O", 0.5241, 0.9618, 0.8832], ["O", 0.1342, 0.2633, 0.1665], ["Zr", 0.8371, 0.5621, 0.6542], ["O", 0.0407, 0.4093, 0.3745], ["O", 0.6677, 0.6238, 0.6667], ["O", 0.8923, 0.1326, 0.0508], ["O", 0.6616, 0.1434, 0.9422], ["O", 0.1479, 0.4839, 0.5917], ["O", 0.715, 0.3021, 0.3657], ["O", 0.6129, 0.1971, 0.719], ["Ti", 0.8733, 0.055, 0.3843], ["Zr", 0.44, 0.2962, 0.7215], ["Zr", 0.7147, 0.2717, 0.5752], ["O", 0.3104, 0.3706, 0.8375], ["O", 0.0136, 0.0195, 0.3366], ["O", 0.5521, 0.3391, 0.5607], ["O", 0.5824, 0.0454, 0.1366], ["O", 0.0529, 0.2944, 0.8741], ["O", 0.7649, 0.9267, 0.6607], ["O", 0.8296, 0.1908, 0.746], ["O", 0.2082, 0.7587, 0.0563], ["O", 0.276, 0.3858, 0.3617], ["O", 0.1074, 0.2603, 0.6566], ["Zr", 0.6014, 0.7045, 0.0805], ["Ti", 0.8788, 0.3591, 0.3833], ["Ti", 0.4256, 0.3914, 0.4464], ["Zr", 0.6628, 0.0234, 0.779], ["O", 0.0839, 0.7541, 0.6798], ["O", 0.4687, 0.5797, 0.9484], ["O", 0.2062, 0.5973, 0.8509], ["O", 0.422, 0.7647, 0.7564], ["O", 0.8398, 0.4181, 0.2248], ["O", 0.393, 0.1352, 0.8042], ["Zr", 0.6516, 0.9199, 0.5121], ["Ti", 0.72, 0.2838, 0.8552], ["O", 0.7305, 0.4158, 0.7437], ["O", 0.5506, 0.3605, 0.87], ["Zr", 0.338, 0.7148, 0.9107], ["O", 0.0746, 0.8222, 0.4619], ["Zr", 0.1608, 0.3129, 0.4877], ["Zr", 0.0522, 0.1836, 0.0183], ["O", 0.2838, 0.7001, 0.5494], ["O", 0.7939, 0.9538, 0.8915], ["O", 0.1317, 0.0339, 0.1], ["O", 0.3304, 0.3108, 0.5735]]}, "structure_after_r2scan": {"lattice_angstrom": [[11.209, -0.071, -0.184], [-0.071, 10.989, -0.322], [-0.184, -0.322, 11.099]], "sites_fractional": [["O", 0.3248, 0.2582, 0.0683], ["Ti", 0.1364, 0.9399, 0.9697], ["Zr", 0.759, 0.0293, 0.0756], ["O", 0.0059, 0.0121, 0.6086], ["Zr", 0.2368, 0.7118, 0.2062], ["Zr", 0.158, 0.4364, 0.2328], ["O", 0.9868, 0.5226, 0.767], ["O", 0.6025, 0.7702, 0.2404], ["O", 0.9051, 0.2133, 0.4615], ["O", 0.5347, 0.9668, 0.6465], ["O", 1.0, 0.8561, 0.9299], ["O", 0.2583, 0.8963, 0.8618], ["O", 0.2749, 0.9844, 0.5951], ["Zr", 0.8868, 0.4962, 0.0617], ["O", 0.7568, 0.8343, 0.0797], ["Zr", 0.0073, 0.1515, 0.7364], ["Ti", 0.8186, 0.7901, 0.9305], ["Zr", 0.0469, 0.6888, 0.841], ["Ti", 0.5418, 0.65, 0.3332], ["Zr", 0.4436, 0.6635, 0.596], ["O", 0.0797, 0.0754, 0.8801], ["O", 0.777, 0.0531, 0.2631], ["O", 0.3878, 0.7405, 0.2887], ["O", 0.4461, 0.7964, 0.0605], ["O", 0.8164, 0.419, 0.5245], ["Zr", 0.1177, 0.6459, 0.5148], ["Zr", 0.9282, 0.8403, 0.6025], ["O", 0.4478, 0.5415, 0.4427], ["O", 0.6752, 0.7015, 0.899], ["Zr", 0.4446, 0.9149, 0.222], ["O", 0.4221, 0.1142, 0.2923], ["O", 0.9181, 0.6526, 0.9813], ["O", 0.8225, 0.8931, 0.4512], ["O", 0.0497, 0.4234, 0.0805], ["O", 0.1361, 0.6156, 0.3137], ["Zr", 0.2577, 0.1301, 0.2184], ["O", 0.7064, 0.5372, 0.0723], ["Zr", 0.4689, 0.1327, 0.0047], ["Zr", 0.1696, 0.9635, 0.4455], ["O", 0.509, 0.5458, 0.1765], ["O", 0.3586, 0.0211, 0.086], ["O", 0.559, 0.9646, 0.3615], ["O", 0.8304, 0.3489, 0.9658], ["Zr", 0.4102, 0.423, 0.0316], ["Zr", 0.6045, 0.1411, 0.3157], ["O", 0.2755, 0.5365, 0.131], ["O", 0.9218, 0.6504, 0.534], ["O", 0.5455, 0.3131, 0.0874], ["O", 0.4508, 0.5116, 0.6969], ["Zr", 0.1526, 0.4231, 0.7734], ["O", 0.6667, 0.5528, 0.3513], ["O", 0.8708, 0.7355, 0.7581], ["O", 0.5271, 0.3225, 0.3248], ["O", 0.1956, 0.1434, 0.4019], ["O", 0.2584, 0.9235, 0.2832], ["Zr", 0.3771, 0.967, 0.7392], ["O", 0.6898, 0.1114, 0.4882], ["Zr", 0.6563, 0.4257, 0.2158], ["Zr", 0.5954, 0.5478, 0.8045], ["O", 0.5539, 0.7529, 0.4841], ["O", 0.5203, 0.9806, 0.8861], ["O", 0.1244, 0.2543, 0.1984], ["Zr", 0.8307, 0.5665, 0.657], ["O", 0.0446, 0.4014, 0.3823], ["O", 0.6592, 0.6255, 0.6599], ["O", 0.898, 0.1411, 0.0672], ["O", 0.6722, 0.1526, 0.9477], ["O", 0.1605, 0.4821, 0.5968], ["O", 0.7374, 0.2829, 0.3099], ["O", 0.6134, 0.199, 0.727], ["Ti", 0.8781, 0.0445, 0.3948], ["Zr", 0.4426, 0.301, 0.7239], ["Zr", 0.7274, 0.2666, 0.5906], ["O", 0.3185, 0.3822, 0.8495], ["O", 0.0141, 0.0068, 0.3409], ["O", 0.562, 0.3342, 0.5644], ["O", 0.5847, 0.0543, 0.137], ["O", 0.057, 0.3019, 0.8665], ["O", 0.7626, 0.9251, 0.6638], ["O", 0.8297, 0.1985, 0.7414], ["O", 0.1963, 0.7776, 0.0403], ["O", 0.2837, 0.3696, 0.3538], ["O", 0.1166, 0.2593, 0.6524], ["Zr", 0.601, 0.6918, 0.0726], ["Ti", 0.8786, 0.3581, 0.3806], ["Ti", 0.4401, 0.3784, 0.4461], ["Zr", 0.6609, 0.0239, 0.7851], ["O", 0.0852, 0.7519, 0.6822], ["O", 0.4684, 0.5906, 0.9445], ["O", 0.2078, 0.6022, 0.8545], ["O", 0.4202, 0.7684, 0.7568], ["O", 0.8537, 0.4487, 0.2329], ["O", 0.3912, 0.1487, 0.8115], ["Zr", 0.6474, 0.9134, 0.5101], ["Ti", 0.713, 0.2928, 0.8652], ["O", 0.7358, 0.4258, 0.7519], ["O", 0.5571, 0.3747, 0.8738], ["Zr", 0.3398, 0.731, 0.9143], ["O", 0.0675, 0.8169, 0.4657], ["Zr", 0.1686, 0.3067, 0.4878], ["Zr", 0.0475, 0.2148, 0.0294], ["O", 0.2847, 0.7035, 0.535], ["O", 0.7889, 0.9537, 0.8994], ["O", 0.1284, 0.0487, 0.0976], ["O", 0.3398, 0.3038, 0.569]]}, "run_times": ["r²SCAN and HSE06 on the channel's crystal in our DFT code (4 atoms): 11 s on 16 vCPUs (Intel Xeon).", "melt, quench and vibrations of the glass with PET-MAD, 6 runs (105 atoms): 2,358 to 2,592 s each on 4 vCPUs (AMD EPYC).", "r²SCAN relaxation of the glass in our DFT code, 6 runs (105 atoms): 241 to 847 s each on 16 vCPUs (AMD EPYC, Intel Xeon).", "levels of the glass in our DFT code, once with HSE06 and twice with dielectric-dependent PBE0, 6 runs (105 atoms): 270 to 961 s each on 16 vCPUs (AMD EPYC, Intel Xeon).", "melt and quench of the insulator on the channel with PET-MAD, 10 runs (282 atoms): 714 to 2,606 s each on 16 vCPUs (AMD EPYC, Intel Xeon).", "r²SCAN relaxation of the stack in our DFT code, 10 runs (372 atoms): 401 to 894 s each on 16 vCPUs (AMD EPYC, Intel Xeon)."]}